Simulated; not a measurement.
{"formula": "LaMgCu2Si2", "space_group": "P-3m1", "property": "plasma frequency and Fermi velocity", "method": {"name": "r²SCAN", "program": "The DFT code and BoltzTraP2 26.3.1", "known_error": "In our tests on 28 metals, its plasma frequencies missed the measured ones by 13% in the median and were mostly too high, most of all in the magnets Fe and FeSn, at 1.7 and 2.6 times the measured."}, "notes": ["BoltzTraP2 interpolated the bands from 214 irreducible k-points. The sums over the Fermi surface are at 300 K, without spin–orbit coupling. The plasma frequency is Drude's, unscreened. All electrons are taken to have one mean free path λ, which isn't calculated. Correlations that make electrons heavier are left out."], "structure": {"cell": {"a": 4.146, "c": 7.156}, "sites": [["La", "1a", 0, 0, 0], ["Mg", "1b", 0, 0, 0.5], ["Cu", "2d", "1/3", "2/3", 0.3284], ["Si", "2d", "1/3", "2/3", 0.7162]], "relaxed_in": "r²SCAN", "starting_structure": "a calculated one from the Alexandria database"}, "values": {"plasma_frequency_eV": 4.35, "rms_fermi_velocity_1e5_m_per_s": 5.91, "resistivity_times_mean_free_path_1e-16_ohm_m2": 16.6}, "ground_state": {"method": "r²SCAN", "program": "dft", "energy_above_hull_meV_per_atom": 43, "magnetic_order": "none"}, "notes_on_the_results": {"notes": ["On their own k-mesh, these sums have 0.37 states per eV and atom at the Fermi level.", "The resistivity times λ is 16.7 × 10⁻¹⁶ Ω m² in the ab plane and 16.3 along c, with a harmonic mean of 16.6."]}, "run_times": {"this_property": ["r²SCAN single point with band energies, 2 runs (6 atoms, 450 k-points): 15 s (bands at 94 k-points) and 19 s (bands at 214 k-points) on 4 vCPUs (AMD EPYC).", "r²SCAN single point with band energies (6 atoms, 450 k-points, bands at 320 k-points): 10 s on 16 vCPUs (AMD EPYC).", "BoltzTraP2, band interpolation and Boltzmann transport, 2 runs (6 atoms, 5 bands): 8 s (94 irreducible k-points) and 9 s (214 irreducible k-points) on 4 vCPUs (AMD EPYC).", "Together these used 6.1 vCPU-minutes."]}}